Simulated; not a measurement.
{"formula": "Rb4K2Fe2O5", "space_group": "C2/m", "property": "phonon spectrum", "method": {"name": "harmonic phonons by finite displacements in r²SCAN+U", "program": "The DFT code for the forces and phonopy 4.13 for the interpolation, with our own scripts for the force constants and sums", "known_error": "In our tests of r²SCAN on magnetic insulators, mostly with a U, the highest optical frequency at Γ, without any longitudinal shift, was typically 1% from the measured one and at worst 35% (17 crystals), and the entropy, which lacks the spins' part, up to 22% too low (4)."}, "notes": ["The force constants are from frozen waves at 6 distinct wavevectors, on a superlattice that is at least 13 Å across.", "The LO–TO splitting is from Born charges and ε∞ found by perturbation theory with PBEsol+U, on the crystal as relaxed in PBEsol+U, with a U of 3.5 eV on Fe, so the longitudinal modes and the highest frequency are less sure than the rest.", "The optical frequencies at Γ are without the shift of the longitudinal modes.", "The sums over the modes are given whether or not the crystal survives to each temperature, and leave out anharmonicity, thermal expansion and the spins' part.", "An instability between the calculated wavevectors could be missed, as could a weak one to a uniform strain.", "The Debye temperature is that of a Debye spectrum with the same mean frequency, and can lie far from the usual one, which rests on the sound waves.", "The dispersion's lines are in the reciprocal axes of the conventional cell, and run from Γ up to the wave that doubles the primitive cell. A point with * is interpolated, which is least sure for the lowest branches, and can make a real mode imaginary. At ζ = 0 the longitudinal modes have their shift for that direction.", "Wavevectors q are in the reciprocal axes of the conventional cell. After ≡ comes the shortest equivalent one.", "The remaining notes are on the crystal's structure and ground state.", "In our tests on oxides, the gap in r²SCAN with a U missed measured ones by 0.5 eV on average, and was about as often too wide as too narrow.", "r²SCAN+U can choose the wrong magnetic order, or give one to a crystal that really has none."], "caution": "Some of these results are doubtful; see the notes after them.", "structure": {"cell": {"a": 6.903, "b": 11.776, "c": 6.854, "beta": 90.56}, "sites": [["Rb", "4g", 0, 0.2421, 0], ["Rb", "4i", 0.3336, 0, 0.6815], ["K", "4h", 0, 0.2213, 0.5], ["Fe", "4i", 0.1978, 0, 0.195], ["O", "2a", 0, 0, 0], ["O", "8j", 0.2048, 0.3626, 0.712]], "relaxed_in": "r²SCAN+U (U = 2.5 eV on Fe)", "starting_structure": "a calculated one from the Open Quantum Materials Database"}, "values": {"has_imaginary_modes": null, "highest_frequency_cm-1": 700, "optical_frequencies_at_gamma_cm-1": [40, 46, 54, 61, 64, 65, 66, 90, 90, 94, 95, 110, 117, 123, 124, 134, 150, 152, 154, 154, 177, 182, 195, 202, 204, 204, 219, 242, 247, 267, 280, 567, 578, 585, 614, 683], "highest_longitudinal_frequency_at_gamma_cm-1": 700, "frequencies_at_zone_boundary_cm-1": {"q = (1/2, 1/2, 0)": [3, 45, 46, 51, 52, 59, 63, 76, 76, 82, 86, 91, 94, 98, 106, 116, 126, 128, 133, 140, 145, 157, 160, 171, 178, 192, 198, 202, 217, 236, 250, 254, 272, 279, 575, 595, 600, 609, 689], "q = (1, 0, 1/2) ≡ (0, 1, 1/2)": [13, 44, 46, 51, 56, 61, 70, 74, 76, 82, 82, 94, 100, 109, 113, 121, 122, 128, 129, 142, 142, 150, 160, 175, 176, 188, 190, 207, 207, 233, 243, 257, 271, 289, 572, 589, 606, 616, 688], "q = (1/2, 1/2, 1/2)": [22, 44, 46, 53, 58, 63, 65, 72, 78, 81, 87, 88, 97, 98, 112, 117, 122, 122, 130, 144, 149, 156, 160, 166, 177, 194, 199, 208, 223, 227, 235, 251, 278, 282, 573, 582, 598, 610, 690], "q = (0, 0, 1/2)": [27, 40, 42, 46, 51, 54, 70, 74, 76, 79, 84, 86, 95, 98, 106, 112, 118, 122, 138, 148, 149, 155, 162, 165, 182, 190, 205, 212, 213, 237, 251, 259, 266, 288, 580, 583, 598, 600, 692], "q = (1, 0, 0) ≡ (0, 1, 0)": [30, 36, 40, 49, 53, 54, 62, 63, 67, 71, 80, 93, 95, 104, 107, 110, 125, 135, 138, 144, 144, 156, 171, 172, 182, 197, 202, 204, 207, 217, 241, 251, 282, 285, 568, 576, 622, 638, 683]}, "dispersion_cm-1": {"(ζ, 0, 0)": {"ζ = 0": [0, 0, 0, 45, 46, 55, 61, 64, 65, 66, 90, 90, 94, 103, 110, 117, 123, 124, 134, 150, 152, 155, 169, 177, 182, 195, 202, 205, 218, 219, 247, 267, 274, 280, 578, 585, 590, 614, 690], "ζ = 1/2*": [12, 43, 47, 48, 54, 61, 62, 72, 76, 81, 84, 94, 96, 99, 108, 112, 122, 130, 138, 138, 146, 154, 160, 173, 177, 193, 201, 205, 210, 239, 242, 265, 272, 275, 579, 589, 605, 606, 689], "ζ = 1": [30, 36, 40, 49, 53, 54, 62, 63, 67, 71, 80, 93, 95, 104, 107, 110, 125, 135, 138, 144, 144, 156, 171, 172, 182, 197, 202, 204, 207, 217, 241, 251, 282, 285, 568, 576, 622, 638, 683]}, "(0, ζ, 0)": {"ζ = 0": [0, 0, 0, 40, 46, 54, 61, 64, 66, 77, 90, 90, 94, 95, 114, 117, 123, 124, 134, 152, 154, 155, 159, 177, 195, 202, 203, 204, 206, 219, 242, 247, 280, 282, 567, 578, 614, 642, 683], "ζ = 1/2*": [18, 29, 39, 48, 50, 52, 61, 61, 64, 78, 85, 93, 93, 95, 112, 114, 120, 126, 133, 147, 151, 166, 166, 179, 187, 196, 197, 201, 204, 234, 238, 242, 282, 285, 567, 577, 618, 640, 683], "ζ = 1": [30, 36, 40, 49, 53, 54, 62, 63, 67, 71, 80, 93, 95, 104, 107, 110, 125, 135, 138, 144, 144, 156, 171, 172, 182, 197, 202, 204, 207, 217, 241, 251, 282, 285, 568, 576, 622, 638, 683]}, "(0, 0, ζ)": {"ζ = 0": [0, 0, 0, 42, 46, 58, 61, 64, 65, 67, 90, 90, 94, 99, 110, 117, 123, 134, 138, 150, 152, 154, 155, 182, 185, 195, 202, 205, 219, 221, 247, 267, 272, 280, 578, 585, 586, 614, 690], "ζ = 1/4*": [22, 27, 34, 46, 47, 59, 61, 68, 69, 74, 82, 89, 93, 100, 114, 114, 118, 133, 135, 147, 148, 157, 162, 173, 182, 194, 201, 209, 214, 230, 249, 263, 269, 284, 579, 584, 589, 609, 691], "ζ = 1/2": [27, 40, 42, 46, 51, 54, 70, 74, 76, 79, 84, 86, 95, 98, 106, 112, 118, 122, 138, 148, 149, 155, 162, 165, 182, 190, 205, 212, 213, 237, 251, 259, 266, 288, 580, 583, 598, 600, 692]}}, "density_of_states": {"bin_width_cm-1": 40, "percent_of_modes": [5, 21, 17, 14, 12, 9, 7, 2, 0, 0, 0, 0, 0, 0, 6, 4, 0, 3]}, "mean_frequency_cm-1": 196, "mean_frequency_by_element_cm-1": {"Rb": 80, "K": 144, "Fe": 219, "O": 301}, "debye_temperature_of_the_mean_frequency_K": 376, "widest_gap_cm-1": 275, "branch_groups": [{"branches": 34, "range_cm-1": [0, 292], "kinetic_energy_percent": {"Rb": 35, "O": 32, "K": 18, "Fe": 15}}, {"branches": 4, "range_cm-1": [567, 642], "kinetic_energy_percent": {"O": 82, "Fe": 18}}, {"branches": 1, "range_cm-1": [683, 700], "kinetic_energy_percent": {"O": 94}}], "zero_point_energy_meV_per_atom": 36.5, "vibrational_free_energy_meV_per_atom": {"50 K": 35, "100 K": 30, "200 K": 8, "298 K": -25, "600 K": -165, "1000 K": -411}, "vibrational_entropy_J_per_K_mol_atoms": {"50 K": 6.0, "100 K": 14.6, "200 K": 27.4, "298 K": 36.0, "600 K": 52.4, "1000 K": 64.8}, "isochoric_heat_capacity_J_per_K_mol_atoms": {"50 K": 9.1, "100 K": 15.8, "200 K": 20.6, "298 K": 22.4, "600 K": 24.2, "1000 K": 24.7}, "isochoric_specific_heat_at_298_K_J_per_g_K": 0.477, "mean_on_site_force_constant_N_per_m": {"Rb": 38, "K": 53, "Fe": 245, "O": 126}, "rms_displacement_along_one_axis_at_298_K_Å": null, "rms_displacement_along_one_axis_at_0_K_Å": null, "rms_displacement_by_axis_at_298_K_Å": null}, "ground_state": {"method": "r²SCAN+U", "program": "dft", "energy_above_hull_meV_per_atom": 0, "magnetic_order": "antiferromagnetic"}, "notes_on_the_results": {"notes": ["The mode of 3 cm⁻¹ at q = (1/2, 1/2, 0) is within the calculation's noise of zero, and so might be imaginary.", "The zone's boundary is listed only where a wave doubles the cell. The softest mode there has 63% of its kinetic energy on O, 21% on Rb and 14% on Fe. O moves furthest.", "A mode at Γ or on the zone's boundary is too soft, beside the calculation's noise, to be sure of its frequency or that it's real, so the displacements are unsettled and may be far off, and the sums at 50 to 200 K are less sure than the rest.", "The forces are those of its calculated antiferromagnetic order at 0 K."]}, "run_times": {"this_property": ["r²SCAN+U single point, 106 runs (spin-polarised): from 25 s (26 atoms, 48 k-points) to 87 s (52 atoms, 24 k-points) on 16 vCPUs (AMD EPYC), summing to 96 min.", "PBEsol+U single point, 2 runs (26 atoms, 16 k-points, spin-polarised): 22 to 25 s each on 4 vCPUs (AMD EPYC).", "PBEsol+U single point (26 atoms, 72 k-points, spin-polarised): 21 s on 16 vCPUs (AMD EPYC).", "PBEsol+U search for the lowest filling of the orbitals (26 atoms, 6 k-points, spin-polarised, light settings): 11 s on 4 vCPUs (AMD EPYC).", "PBEsol+U relaxation (26 atoms, 16 k-points, spin-polarised, 5 steps): 15 s on 16 vCPUs (AMD EPYC).", "PBEsol+U single point with band energies, 2 runs (26 atoms, 72 k-points, spin-polarised): 18 s (bands at 5 k-points) and 38 s (bands at 74 k-points) on 16 vCPUs (AMD EPYC).", "PBEsol+U DFPT permittivity and Born charges with their ground state (26 atoms, 36 k-points, further k-points of its own for the field's response, spin-polarised): 1.8 min on 16 vCPUs (AMD EPYC).", "phonopy, phonon spectrum and thermal properties from given force constants (13 atoms): 3 s on 4 vCPUs (AMD EPYC).", "phonopy, phonon density of states from given force constants (13 atoms): 2 s on 4 vCPUs (AMD EPYC).", "phonopy, phonon dispersion from given force constants (13 atoms): 2 s on 4 vCPUs (AMD EPYC).", "Together these used 27 vCPU-hours."]}}